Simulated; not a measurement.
{"formula": "LaNbO4", "space_group": "C2/c", "property": "the electronic and static permittivities, Born charges and optical vibrations at Γ", "method": {"name": "the dielectric response, starting from the crystal as relaxed in r²SCAN+D4", "program": "our DFT code", "run_in": "r²SCAN+D4", "as_run": ["Our DFT code calculated the response to a field by perturbation theory in r²SCAN, and the vibrations at Γ from displacements in r²SCAN+D4, for the relaxed crystal."], "by_quantity": ["birefringence: r²SCAN, of the electrons alone, at long wavelengths; in size", "electronic permittivity: r²SCAN", "refractive index: r²SCAN, of the electrons alone, at long wavelengths"], "in_general": "Perturbation theory gives the electronic permittivity and, except in most magnets, the Born charges. Where it can't take the ground state's functional, another stands in. Harmonic vibrations give the ions' part. Against measurements, r²SCAN's electronic permittivity was typically 5% off (HSE06's 2%), at worst 31% high or 66% low, and the top frequency 3%. Across 120 crystals, r²SCAN's static permittivity was typically 4% off below 20, and 21% above. Our DFT code gives the electrons' response and force constants. A repeat uses VASP. Our own scripts take slopes where runs give only forces or Berry phases, impose symmetry and sum rules, find the modes, and apply Gonze and Lee's formulas."}, "notes": ["Our DFT code calculated the response to a field by perturbation theory in r²SCAN, and the vibrations at Γ from displacements in r²SCAN+D4, for the relaxed crystal."], "values": {"electronic_permittivity": "4.44 (in r²SCAN)", "static_permittivity": 23.8, "refractive_index": "2.107 (in r²SCAN)", "birefringence": "0.095 (in r²SCAN)", "lowest_optical_vibration_at_Γ_in_cm⁻¹": 96, "highest_vibration_at_Γ_without_the_longitudinal_shift_in_cm⁻¹": 805, "highest_vibration_at_Γ_with_the_longitudinal_shift_in_cm⁻¹": 830}, "structure": {"cell": {"a": 7.364, "b": 11.511, "c": 5.217, "beta": 131.25}, "sites": [["La", "4e", 0, 0.1291, 0.25], ["Nb", "4e", 0, 0.6056, 0.25], ["O", "8f", 0.1499, 0.2948, 0.661], ["O", "8f", 0.2376, 0.4669, 0.1819]], "relaxed_in": "r²SCAN+D4", "starting_structure": "a measured one from the Crystallography Open Database"}, "notes_on_the_results": {"notes": ["Electronic permittivity ε∞, with the ions held: 4.26 along b, and from 4.38 to 4.67 in the plane of a and c, with a mean of 4.44. Well below the gap and above the vibrations, the mean gives a refractive index of 2.107, and the birefringence is 0.095.", "Born charges in e, as means over directions: La +4.58, Nb +5.35 (principal values +4.76, +5.07 and +6.22), O1 −2.47 (principal values −4.26, −1.97 and −1.18), O2 −2.50 (principal values −3.90, −1.87 and −1.72).", "Static permittivity, with the ions free and the cell held: 13.9 along b, and from 15.7 to 41.9 in the plane of a and c, with a mean of 23.8. Of the 19.4 that the ions add to the mean, 10.0 comes from the vibration at 96 cm⁻¹ (kinetic energy 85% O) and 1.56 from that at 160 cm⁻¹ (81% O and 18% La). The polar vibrations' mean frequency, weighted by what each adds and taken over inverse squares, is 123 cm⁻¹.", "Optical vibrations at Γ, without the longitudinal shift, run from 96 to 805 cm⁻¹, and number 33. The lowest one's kinetic energy is 85% O, and the highest one's 96% O. With the field that a long polar wave brings, the highest frequency in any direction is 830 cm⁻¹, and that vibration's kinetic energy is 81% O and 18% Nb."]}, "run_times": {"this_calculation": ["Our DFT code, r²SCAN+D4 finite-difference Γ-point phonons with their ground state (12 atoms, 60 k-points): 56 s on 16 vCPUs (Intel Xeon).", "Our DFT code, r²SCAN DFPT permittivity and Born charges with their ground state (12 atoms, 60 k-points, 60-point k-mesh for the density and further k-points of its own for the field's response): 5 s on 16 vCPUs (AMD EPYC).", "Together these used 16 vCPU-minutes."]}}